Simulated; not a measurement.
{"material": "amorphous Ge₄₃Si₂₄Se₃₃", "family": "infrared chalcogenide glasses", "design": {"base": "Ge", "second": "Se", "second_percent": 33, "third": "Si", "third_percent": 24, "fourth": null, "fourth_percent": 0}, "nominal_atomic_percent": {"Ge": 43.0, "Se": 33.0, "Si": 24.0}, "method": "One cell of this glass, which learned potentials quenched from the melt and DFT then relaxed. One cell's values scatter about the glass's. The melts were cooled under a load, which was chosen to bring six trial glasses near their measured densities. So fast a quench leaves more disorder than a real glass has, and the composition may really crystallise or unmix. The cells were relaxed in r²SCAN+rVV10 at one k-point, without spin, first by VASP and then more tightly by our DFT code, which moved this cell's atoms by up to 0.54 Å. The density, the neighbours, the spectrum and HSE06's levels are our DFT code's, of the cells as it left them. The moduli, the formation energy and any dielectric constant are VASP's, of the cells as VASP had left them. A cell counts as relaxed if no force is over 0.15 eV/Å. A learned potential proposes how the ions follow a strain or a field, and directions in which it slides are pinned. That can leave one cell's modulus a fifth too high. The moduli are Voigt's averages, an upper bound. Neighbours are counted within 0.4 Å of the sum of their covalent radii but not across four-membered rings, and their means are over the atoms. The mean bond length averages each kind of bond's median. The formation energy is from the elements' crystals and molecules, whose runs had their own cutoff and k-meshes, with no correction. The electrons' responses are plain r²SCAN's. The spectrum is our DFT code's, of independent electrons on a 2×2×2 mesh, with the empty bands raised by HSE06's shift. Tauc's line is fitted where α is 100,000 to 400,000 per cm. The index is at 1550 nm, from that spectrum alone. The index leaves out the defects' absorption, below the Tauc gap or under 0.25 eV in r²SCAN. From that cut up to the foot of the range of Tauc's fit, or to 0.2 eV above the cut if that is higher, ε₂ is capped by a curve of Tauc's form, (1 − cut/E)², which is scaled to meet the spectrum there, so that ε₂ falls to zero with no step. That shape is a choice. The cut, and the share of ε₂ that the cap keeps, are the whole glass's. A nearly gapless cell's index can be a fifth from the others'. In plain r²SCAN this cell's gap is 0.57 eV at Γ, but 0.45 eV on the spectrum's mesh, so a gap at Γ overstates its band gap.", "check_against_measurements": {"summary": "Against measurements on chalcogenide films and glasses, this method's mean error, and its root-mean-square error in a change, were: density 3% low and 4% (32 cases, and 1 with no value); Young's modulus 14% low and 20% (32 cases); index 7% high and 11% (18 cases); dielectric constant κ 4% high and 24% (8 cases, and 2 with no value); Tauc gap 22% low and 29% (27 cases). Over amorphous materials of all sorts, they were 1% high and 2% for 50 bond lengths, and 1% high and 13% for 53 coordination numbers. Between like materials the Tauc gap did no better than predicting no change. There were too few cases to judge dielectric constant κ. No formation energy or thermal conductivity was compared. The check didn't have the cap on the spectrum, or our DFT code's relaxation, spectra and levels, so the errors with those are untested.", "properties": {"density": {"bar": "met", "least_change_taken_as_resolved": "10%"}, "Young's modulus": {"bar": "missed, with an error in a change of 20%, against a bar of 13% and 44% for predicting no change", "least_change_taken_as_resolved": "22%"}, "refractive index": {"bar": "missed, with an error in a change of 11%, against a bar of 3.5% and 22% for predicting no change", "least_change_taken_as_resolved": "13%"}, "mean bond length": {"bar": "missed, with an error in a change of 2.7% among films, against a bar of 2% and 22% for predicting no change", "least_change_taken_as_resolved": "4%"}, "mean coordination number": {"bar": "missed, with an error in a change of 13% (15% among films), against a bar of 10% and 69% for predicting no change", "least_change_taken_as_resolved": "17%"}}, "failed": {"Tauc gap, between like materials": "an error in a change of 29%, against a bar of 9% and 24% for predicting no change"}}, "atoms_in_the_cell": {"Ge": 43, "Se": 33, "Si": 24}, "density_g_per_cm3": 4.273, "youngs_modulus_gpa": null, "mean_coordination": 3.34, "mean_bond_length_angstrom": 2.412, "formation_energy_ev_per_atom": -0.054, "refractive_index": 3.448, "tauc_gap_ev": 0.946, "bulk_modulus_gpa": null, "shear_modulus_gpa": null, "hse06_gap_between_levels_at_gamma_ev": 0.883, "failures": ["It gave no response to a field. As VASP had left it, its ε∞ was very uneven or far too large, as a level in the gap can make it, and is left out."], "structure_from_the_learned_potential": {"cubic_cell_side_angstrom": 13.637, "positions_angstrom": {"Ge": [[7.637, 8.117, 6.107], [8.697, 9.617, 4.415], [9.075, 9.07, 7.831], [8.259, 13.541, 3.092], [4.106, 12.565, 9.161], [10.548, 9.984, 6.052], [7.046, 1.825, 4.008], [11.007, 4.301, 9.486], [8.493, 1.876, 11.019], [9.383, 0.595, 9.096], [10.353, 7.057, 13.005], [9.428, 4.713, 12.973], [9.606, 7.756, 9.806], [12.683, 3.795, 3.896], [6.98, 8.804, 0.26], [9.621, 1.056, 13.056], [7.302, 4.478, 0.566], [12.721, 6.001, 6.569], [10.995, 4.183, 7.024], [7.367, 11.617, 4.333], [7.661, 10.247, 12.076], [1.94, 1.852, 8.384], [2.274, 8.867, 10.842], [8.135, 3.75, 2.878], [10.799, 3.036, 0.385], [11.844, 10.774, 11.936], [8.836, 9.181, 1.973], [12.908, 2.664, 12.896], [7.595, 0.358, 0.754], [9.885, 9.226, 11.743], [4.564, 1.441, 4.322], [6.594, 6.549, 12.75], [11.466, 13.23, 12.072], [11.912, 8.057, 5.318], [4.122, 10.641, 10.787], [6.731, 12.185, 6.687], [10.518, 3.056, 2.824], [12.634, 2.748, 10.42], [4.089, 2.614, 2.146], [5.253, 11.135, 3.23], [12.178, 2.334, 5.9], [6.747, 12.554, 12.564], [5.986, 2.355, 0.539]], "Se": [[3.691, 4.987, 1.786], [12.552, 6.71, 12.077], [4.231, 2.513, 8.119], [3.081, 8.747, 1.28], [7.772, 2.505, 6.25], [13.325, 11.808, 3.189], [13.33, 10.552, 9.949], [10.84, 0.343, 5.549], [1.728, 0.041, 0.112], [13.516, 10.134, 13.525], [1.706, 0.916, 4.626], [1.206, 3.832, 13.536], [6.767, 7.063, 2.9], [13.316, 7.258, 8.576], [5.303, 5.002, 5.281], [0.228, 12.421, 6.936], [0.2, 6.805, 2.291], [1.017, 3.681, 9.51], [10.197, 11.01, 1.142], [4.505, 11.685, 13.149], [1.917, 0.014, 9.99], [4.175, 9.67, 4.822], [0.434, 9.182, 5.253], [1.364, 5.627, 5.737], [6.258, 6.026, 8.784], [4.681, 2.17, 12.176], [4.319, 6.999, 11.814], [10.286, 7.186, 1.858], [8.965, 6.061, 5.848], [3.305, 8.391, 8.611], [4.231, 13.191, 2.684], [9.103, 11.978, 9.866], [4.286, 12.128, 6.82]], "Si": [[0.305, 1.876, 3.019], [5.019, 9.954, 1.095], [6.282, 9.76, 10.162], [0.515, 1.049, 6.544], [11.815, 0.527, 9.853], [11.679, 6.524, 9.941], [5.566, 0.853, 9.018], [4.725, 6.16, 3.399], [12.295, 10.32, 1.823], [6.312, 0.988, 11.192], [1.308, 7.356, 4.252], [7.619, 10.802, 8.504], [10.49, 0.7, 3.319], [5.137, 7.726, 9.782], [1.881, 2.069, 1.224], [13.52, 12.673, 9.146], [12.514, 0.124, 2.26], [12.152, 8.198, 2.919], [3.386, 8.043, 3.469], [13.107, 0.392, 13.62], [8.98, 4.196, 10.715], [7.399, 5.411, 4.377], [7.454, 0.681, 7.546], [7.796, 6.207, 10.482]]}}, "structure_relaxed_by_dft": {"cubic_cell_side_angstrom": 13.551, "positions_angstrom": {"Ge": [[7.787, 7.822, 5.801], [8.762, 9.573, 4.388], [8.955, 8.927, 7.67], [8.162, 13.545, 3.099], [4.016, 12.476, 9.098], [10.595, 10.015, 6.109], [6.968, 1.944, 4.008], [10.883, 4.295, 9.48], [8.443, 1.814, 10.92], [9.31, 0.505, 8.992], [10.294, 7.038, 12.918], [9.322, 4.727, 12.874], [9.48, 7.691, 9.727], [12.61, 3.831, 3.884], [6.907, 8.74, 0.246], [9.58, 1.089, 12.967], [7.262, 4.5, 0.653], [12.738, 5.99, 6.513], [11.118, 4.149, 7.066], [7.354, 11.544, 4.294], [7.561, 10.181, 11.963], [1.905, 1.871, 8.304], [2.229, 8.797, 10.833], [8.13, 3.908, 3.001], [10.733, 3.087, 0.379], [11.71, 10.702, 11.865], [8.795, 9.145, 1.944], [12.84, 2.662, 12.815], [7.58, 0.411, 0.744], [9.767, 9.164, 11.652], [4.535, 1.521, 4.442], [6.483, 6.496, 12.643], [11.349, 13.153, 11.974], [11.885, 8.039, 5.307], [4.039, 10.618, 10.778], [6.63, 12.078, 6.604], [10.458, 3.09, 2.815], [12.504, 2.732, 10.354], [4.095, 2.529, 2.156], [5.246, 11.014, 3.23], [12.048, 2.283, 5.772], [6.711, 12.503, 12.52], [5.984, 2.386, 0.535]], "Se": [[3.649, 4.887, 1.734], [12.495, 6.694, 12.003], [4.201, 2.559, 8.154], [3.032, 8.715, 1.3], [7.676, 2.53, 6.315], [13.26, 11.769, 3.186], [13.233, 10.463, 9.923], [10.682, 0.314, 5.487], [1.715, 0.001, 0.097], [13.395, 10.084, 13.437], [1.579, 0.819, 4.571], [1.285, 3.775, 13.357], [6.74, 7.033, 2.694], [13.28, 7.202, 8.557], [5.29, 4.994, 5.235], [0.251, 12.326, 6.916], [0.24, 6.729, 2.284], [0.9, 3.721, 9.357], [10.138, 11.017, 1.155], [4.461, 11.668, 13.095], [1.913, 0.061, 9.948], [4.274, 9.472, 4.856], [0.524, 9.127, 5.208], [1.478, 5.567, 5.771], [6.173, 6.031, 8.605], [4.734, 2.375, 12.029], [4.214, 6.905, 11.679], [10.247, 7.114, 1.847], [9.317, 5.577, 6.14], [3.138, 8.306, 8.552], [4.131, 13.043, 2.862], [9.102, 11.76, 9.66], [4.161, 12.045, 6.745]], "Si": [[0.264, 1.895, 2.958], [4.98, 9.888, 1.103], [6.157, 9.705, 10.077], [0.447, 1.045, 6.498], [11.713, 0.521, 9.748], [11.589, 6.506, 9.879], [5.478, 0.824, 8.97], [4.76, 6.06, 3.295], [12.213, 10.28, 1.842], [6.247, 0.982, 11.125], [1.376, 7.264, 4.247], [7.489, 10.658, 8.379], [10.395, 0.72, 3.239], [5.019, 7.679, 9.655], [1.898, 2.035, 1.208], [13.442, 12.577, 9.114], [12.414, 0.13, 2.199], [12.104, 8.136, 2.909], [3.438, 7.926, 3.445], [13.024, 0.374, 13.491], [8.816, 4.146, 10.622], [7.487, 5.63, 4.571], [7.366, 0.637, 7.484], [7.648, 6.162, 10.368]]}}, "structure_as_vasp_had_left_it": {"cubic_cell_side_angstrom": 13.57, "positions_angstrom": {"Ge": [[7.641, 8.042, 6.036], [8.753, 9.585, 4.436], [9.049, 9.102, 7.773], [8.223, 13.49, 3.069], [4.042, 12.508, 9.117], [10.634, 10.069, 6.078], [6.982, 1.826, 3.965], [10.859, 4.309, 9.399], [8.467, 1.858, 10.924], [9.351, 0.571, 8.993], [10.327, 7.051, 12.946], [9.359, 4.735, 12.895], [9.507, 7.737, 9.753], [12.647, 3.812, 3.924], [6.921, 8.721, 0.314], [9.62, 1.103, 12.962], [7.278, 4.45, 0.603], [12.673, 5.952, 6.493], [10.91, 4.159, 6.936], [7.37, 11.553, 4.317], [7.551, 10.155, 12.033], [1.919, 1.873, 8.303], [2.215, 8.826, 10.851], [8.152, 3.72, 2.891], [10.789, 3.091, 0.369], [11.729, 10.728, 11.876], [8.824, 9.15, 1.987], [12.88, 2.683, 12.784], [7.627, 0.386, 0.723], [9.786, 9.183, 11.7], [4.535, 1.531, 4.449], [6.484, 6.502, 12.69], [11.39, 13.184, 11.968], [11.92, 8.07, 5.315], [4.044, 10.644, 10.808], [6.667, 12.116, 6.636], [10.521, 3.047, 2.815], [12.51, 2.769, 10.306], [4.119, 2.531, 2.145], [5.247, 11.04, 3.257], [12.073, 2.269, 5.835], [6.727, 12.491, 12.538], [6.003, 2.341, 0.513]], "Se": [[3.718, 4.908, 1.683], [12.512, 6.674, 11.991], [4.218, 2.591, 8.222], [3.029, 8.73, 1.317], [7.76, 2.518, 6.24], [13.326, 11.775, 3.157], [13.231, 10.474, 9.915], [10.756, 0.257, 5.482], [1.737, 0.016, 0.083], [13.425, 10.097, 13.436], [1.59, 0.803, 4.562], [1.313, 3.786, 13.354], [6.825, 7.006, 2.918], [13.271, 7.197, 8.526], [5.255, 4.899, 5.208], [0.31, 12.312, 6.923], [0.24, 6.733, 2.3], [0.912, 3.74, 9.333], [10.165, 11.017, 1.177], [4.459, 11.68, 13.149], [1.923, 0.063, 9.961], [4.249, 9.493, 4.873], [0.553, 9.133, 5.227], [1.442, 5.553, 5.78], [6.169, 6.062, 8.647], [4.74, 2.31, 12.031], [4.208, 6.95, 11.724], [10.278, 7.119, 1.865], [8.902, 5.898, 6.056], [3.135, 8.324, 8.576], [4.104, 13.055, 2.885], [8.945, 11.945, 9.888], [4.191, 12.073, 6.761]], "Si": [[0.28, 1.891, 2.952], [4.981, 9.906, 1.128], [6.167, 9.719, 10.112], [0.469, 1.015, 6.5], [11.756, 0.529, 9.734], [11.594, 6.509, 9.864], [5.513, 0.843, 8.97], [4.755, 6.063, 3.302], [12.255, 10.289, 1.829], [6.285, 0.951, 11.129], [1.374, 7.253, 4.269], [7.521, 10.755, 8.476], [10.451, 0.672, 3.241], [5.012, 7.707, 9.694], [1.911, 2.051, 1.197], [13.481, 12.59, 9.112], [12.465, 0.115, 2.176], [12.133, 8.158, 2.91], [3.434, 7.936, 3.458], [13.066, 0.393, 13.485], [8.842, 4.191, 10.638], [7.416, 5.345, 4.433], [7.406, 0.674, 7.484], [7.661, 6.207, 10.398]]}}, "notes_on_the_results": {"why_null": "Values of youngs_modulus_gpa, bulk_modulus_gpa and shear_modulus_gpa that aren't known to be sound are left out."}, "run_times": ["melt and quench on a learned NEP in LAMMPS, and an anneal on PET-MAD-S 1.6, 6 runs (100 atoms): 957 to 1,515 s each on 4 vCPUs (AMD EPYC, Intel Xeon).", "r²SCAN+rVV10 relaxation in our DFT code, 6 runs (100 atoms): 53 to 224 s each on 8 vCPUs (AMD EPYC, Intel Xeon).", "r²SCAN optical spectrum and HSE06 levels in our DFT code, 6 runs (100 atoms): 89 to 162 s each on 16 vCPUs (AMD EPYC, Intel Xeon)."]}